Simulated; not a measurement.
{"formula": "Ag4Au3", "space_group": "Immm", "property": "Mössbauer parameters", "of": {"nucleus": "197Au"}, "method": {"name": "r²SCAN", "program": "dft", "known_error": "Those of linear gold(I) were 11 to 38% too small, and those of square-planar gold(III) up to 1.9 mm/s off, most of all where the measured one is near zero."}, "notes": ["Spin–orbit coupling is left out, which can move the gradients at and beside Au. In our tests it moved some heavy elements' by next to nothing, and Bi's in Bi₂Se₃ by over half.", "Where the asymmetry is near 1, the signs and Vzz's axis say little."], "caution": "Some of these results are doubtful; see the notes after them.", "structure": {"cell": {"a": 2.884, "b": 4.152, "c": 20.298}, "sites": [["Ag", "4i", 0, 0, 0.2856], ["Ag", "4i", 0, 0, 0.4285], ["Au", "2a", 0, 0, 0], ["Au", "4i", 0, 0, 0.1434]], "relaxed_in": "r²SCAN", "starting_structure": "a calculated one from the Alexandria database"}, "values": {"sites": {"Au1": {"isomer_shift_mm_per_s": null, "quadrupole_splitting_mm_per_s": 0.6, "Vzz_1e21_V_per_m2": 5.17, "asymmetry": 0.79, "Vzz_axis": "along b"}, "Au2": {"isomer_shift_mm_per_s": null, "quadrupole_splitting_mm_per_s": -0.63, "Vzz_1e21_V_per_m2": -5.16, "asymmetry": 0.96, "Vzz_axis": "along a (towards a neighbouring Au)"}}}, "ground_state": {"method": "r²SCAN", "program": "dft", "energy_above_hull_meV_per_atom": 0, "magnetic_order": "none"}, "notes_on_the_results": {"notes": ["The parameters are for atoms at rest. Velocities are for the γ ray of 77.3 keV. The splitting has the sign of eQVzz, for the ground level's tabulated quadrupole moment Q of +547 mb (Stone, IAEA, INDC(NDS)-0833, 2021). A site's number counts its element's sites in the structure's order.", "At Au1 the isomer shift comes out as +0.71 mm/s.", "At Au1, a coarser mesh of k-points changes the quadrupole splitting by 0.08 mm/s.", "At Au2 the isomer shift comes out as +0.85 mm/s.", "At Au2, a coarser mesh of k-points changes the quadrupole splitting by 0.06 mm/s.", "By Löwdin's projections in the DFT code, Au1's d orbitals hold 9.80 electrons, and dxy + dx²−y² − (dxz + dyz)/2 − dz² is −0.01, with z along the axis of Vzz; Au2's d orbitals hold 9.80 electrons, and dxy + dx²−y² − (dxz + dyz)/2 − dz² is +0.01, with z along the axis of Vzz. These counts move charge from anions to cations, so they compare only between sites with like neighbours, and to about 0.03 electron. A positive imbalance makes Vzz more positive, but uneven p orbitals, which aren't counted, often outweigh it.", "The isomer shift is against a source in Pt, from the density at the nucleus by a straight line that is fitted to the measured shifts of 12 sites. It misses those by nearly a fifth of their range, so the shift isn't given as a value."]}, "run_times": {"this_property": ["r²SCAN single point with electric field gradients (7 atoms, 3,136 k-points): 4.2 min on 4 vCPUs (Intel Xeon).", "r²SCAN single point with electric field gradients on a coarser k-mesh as a check (7 atoms, 1,536 k-points): 60 s on 4 vCPUs (Intel Xeon).", "r²SCAN single point (7 atoms, 784 k-points): 25 s on 4 vCPUs (AMD EPYC).", "Together these used 22 vCPU-minutes."]}}